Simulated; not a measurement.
{"formula": "Ac2PuO6", "space_group": "Pnnm", "property": "orbital make-up of the electronic states", "method": {"name": "r²SCAN+U (U = 1 eV on Pu), with Löwdin's projections of the states", "program": "dft", "known_error": "We haven't tested it with a U on an f shell, and without a U another choice of orbitals often changes a share by 10 to 60% of itself, and typically moves a centre by 0.1 eV, or by 0.3 for an early metal's d and 0.7 for a metal's p."}, "notes": ["The DFT code projects the states on free atoms' orbitals, made orthogonal by Löwdin's method, and our own script averages over energy, so counts and shares are approximate.", "A shell's centre is the mean energy of the middle 80% of its filled states, over all its element's atoms, and its marks are the means around their 10% and 90% points. Its count includes its share of the bonds, so a formally empty shell has one too.", "What a shell has below the lowest energy that is counted, as in the 2s bands of N, O and F, is left out, so its count can be short.", "Energies are from the valence-band top, and states are counted down to −12 eV. A shell may have gaps between its marks, so its centre is a mean and needn't be a level. Weight in a distant band can pull a mark far out, and the centre too.", "The U lowers the filled states of the shell that it acts on and raises the empty ones, so these figures depend on its size.", "In reality the 5f states of Pu are much changed by spin–orbit coupling and by correlation, which are left out, so their figures are only a rough guide.", "The shares of the highest filled and the lowest empty state are means over any states that are degenerate with them. Those within 0.3 eV can differ, since a flatter band nearby can outweigh that state.", "The rest of the states lies in shells that aren't named, such as most elements' outer s, or in no orbital, as between the atoms. Most metals' empty p shells aren't projected on, so their neighbours' counts and shares take in part of that weight.", "The d shells of Ac and Pu are wide enough to take in part of the neighbours' states, so their weight in the filled states can be too high.", "The f shell of Ac is empty in the free atom, so its count is mixed in from other states, and its weight in the filled states depends much on the projection.", "The remaining notes are on the crystal's structure and ground state.", "r²SCAN+U can choose the wrong magnetic order, or give one to a crystal that really has none."], "caution": "The crystal's structure or ground state is in some doubt; see the notes after the results.", "values": {"filled_shells": {"Ac 6d": {"electrons_per_atom": 1.0, "centre_eV": -2.68, "lower_mark_eV": -3.9, "upper_mark_eV": -1.3}, "Ac 5f": {"electrons_per_atom": 0.4, "centre_eV": -2.12, "lower_mark_eV": -3.5, "upper_mark_eV": -1.1}, "Pu 6d": {"electrons_per_atom": 1.5, "centre_eV": -3.49, "lower_mark_eV": -4.0, "upper_mark_eV": -2.7}, "Pu 5f": {"electrons_per_atom": 4.7, "centre_eV": -2.02, "lower_mark_eV": -3.2, "upper_mark_eV": -0.5}, "O 2p": {"electrons_per_atom": 4.6, "centre_eV": -2.41, "lower_mark_eV": -3.8, "upper_mark_eV": -1.1}}, "shares_within_0.3_eV_of_the_valence_band_top_percent": {"Pu 5f": 54, "O 2p": 38, "Ac 6d": 3, "Ac 5f": 2, "the rest": 3}, "shares_within_0.3_eV_of_the_conduction_band_bottom_percent": {"Pu 5f": 79, "O 2p": 16, "Ac 6d": 2, "Ac 5f": 1, "the rest": 2}, "shares_of_the_highest_filled_state_percent": {"Pu 5f": 48, "O 2p": 44, "Ac 5f": 2, "Ac 6d": 1, "the rest": 4}, "shares_of_the_lowest_empty_state_percent": {"Pu 5f": 82, "O 2p": 10, "Ac 6d": 6, "the rest": 2}, "other_spins_edge_below_the_valence_band_top_eV": 0.72, "other_spins_edge_above_the_conduction_band_bottom_eV": 0.77, "top_and_bottom_have_opposite_spins": false}, "structure": {"cell": {"a": 6.064, "b": 6.173, "c": 9.641}, "sites": [["Ac", "4e", 0, 0, 0.28], ["Pu", "2c", 0, 0.5, 0], ["O", "4g", 0.2798, 0.3391, 0], ["O", "8h", 0.1515, 0.6909, 0.1562]], "relaxed_in": "r²SCAN+U (U = 1 eV on Pu)", "starting_structure": "a calculated one from the Alexandria database"}, "ground_state": {"method": "r²SCAN+U", "program": "dft", "energy_above_hull_meV_per_atom": 81, "magnetic_order": "ferromagnetic", "kind_of_order_is_decided_in_this_method": false}, "notes_on_the_results": {"notes": ["The remaining notes are on the crystal's structure and ground state.", "The ground state's moments on plutonium are the spins alone, without the orbital moments that spin–orbit coupling brings. The real moments on plutonium, and their order, may be quite different, or they may vanish.", "The magnetic order is undecided, since the lowest states are too close to rank with confidence.", "The gap depends on the order: in r²SCAN+U and on the same k-points, another state, with opposed spins and no net moment, has a gap that is 0.13 eV wider.", "The electrons with a U may settle in several states, and this is the lowest that a search found in this cell."]}, "run_times": {"this_property": ["r²SCAN+U single point with density of states (18 atoms, 48 k-points, 486-point k-mesh for the density of states, spin-polarised): 77 s on 16 vCPUs (AMD EPYC)."]}}